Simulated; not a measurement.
{"formula": "BiU2N2", "space_group": "I4/mmm", "property": "plasma frequency and Fermi velocity", "method": {"name": "r²SCAN", "program": "The DFT code and BoltzTraP2 26.3.1", "known_error": "In our tests on 28 metals, its plasma frequencies missed the measured ones by 13% in the median and were mostly too high, most of all in the magnets Fe and FeSn, at 1.7 and 2.6 times the measured."}, "notes": ["BoltzTraP2 interpolated the bands from 980 irreducible k-points. The sums over the Fermi surface are at 300 K, without spin–orbit coupling. The plasma frequency is Drude's, unscreened. All electrons are taken to have one mean free path λ, which isn't calculated. Correlations that make electrons heavier are left out.", "In reality an actinide's 5f bands are much changed by spin–orbit coupling and by correlation, which are left out, so these figures are only a rough guide wherever those bands reach the Fermi level.", "These are the figures of the magnetic order that is given, and can change much with that order.", "The remaining notes are on the crystal's structure and ground state.", "A partly filled 5f shell has several states in r²SCAN, and a calculation can end in one that is up to 0.1 eV per atom above the lowest, with another gap and another ranking of the magnetic orders. In our tests, r²SCAN's volumes for metals with moments on uranium ran from 4% too small to 7% too large. In our tests against measurement, r²SCAN bound U₂N₃ too strongly, by 0.12 to 0.15 eV per atom, though it had UN's formation energy right.", "DFT can miss strong correlation in the 5f bands of uranium, so the real states at the Fermi level may be quite different.", "r²SCAN can give a metal moments that are too large, or that the real one lacks, and can choose the wrong order."], "caution": "The crystal's structure or ground state is in some doubt; see the notes after the results.", "values": {"plasma_frequency_eV": 1.77, "rms_fermi_velocity_1e5_m_per_s": 2.07, "resistivity_times_mean_free_path_1e-16_ohm_m2": 36.1, "lowest_plasma_frequency_eV": 1.2, "highest_plasma_frequency_eV": 2.0, "resistivity_times_mean_free_path_along_best_axis_1e-16_ohm_m2": 29.8, "resistivity_times_mean_free_path_along_worst_axis_1e-16_ohm_m2": 63.1, "spin_polarisation_of_current_percent": 32}, "structure": {"cell": {"a": 3.933, "c": 12.626}, "sites": [["Bi", "2a", 0, 0, 0], ["U", "4e", 0, 0, 0.3386], ["N", "4d", 0, 0.5, 0.25]], "relaxed_in": "r²SCAN", "starting_structure": "a measured one from the Crystallography Open Database"}, "ground_state": {"method": "r²SCAN", "program": "dft", "energy_above_hull_meV_per_atom": 0, "magnetic_order": "ferromagnetic"}, "notes_on_the_results": {"notes": ["The plasma frequency is 2.00 eV in the ab plane and 1.20 along c, with a root mean square of 1.77.", "The resistivity times λ is 29.8 × 10⁻¹⁶ Ω m² in the ab plane and 63.1 along c, with a harmonic mean of 36.1.", "The mean plasma frequency is 1.44 eV for the majority spin and 1.03 eV for the minority spin, which add in squares. In these sums the two spins have 0.46 and 0.09 states per eV and atom, with root-mean-square velocities of 1.84 and 2.94 × 10⁵ m/s. With one relaxation time, the current's spin polarisation is 32%, in favour of the majority spin.", "The remaining notes are on the crystal's structure and ground state.", "Learned potentials relaxed some other structures of this formula and put them higher, and DFT didn't calculate them, so one may still be lower.", "The ground state's moments on uranium are the spins alone, without the orbital moments that spin–orbit coupling brings. The real moments on uranium, and their order, may be quite different, and in many such metals they vanish.", "A distortion to a lower symmetry strains the crystal by up to 0.8%, which is averaged out in the structure that is given."]}, "run_times": {"this_property": ["r²SCAN single point with band energies, 5 runs (5 atoms, 972 k-points, spin-polarised): from 29 s (bands at 152 k-points) to 35 s (bands at 320 k-points) on 16 vCPUs (AMD EPYC), summing to 2.7 min.", "BoltzTraP2, band interpolation and Boltzmann transport, 3 runs (5 atoms, 9 bands): from 10 s (381 irreducible k-points) to 12 s (980 irreducible k-points) on 4 vCPUs (AMD EPYC), summing to 33 s.", "Together these used 46 vCPU-minutes."]}}